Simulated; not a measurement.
{"formula": "Cd3Te2Se", "space_group": "Cc", "property": "relaxed structure and formation energy", "method": {"name": "r²SCAN+rVV10", "program": "dft", "known_error": "On compounds with a large volume per atom in our tests, it missed measured formation enthalpies by 0.06 eV per atom and volumes by 1.7% on average. Its competing phases and elements may have used any of our builds. Put on one zero, their energies agreed within 0.13 meV per atom in nine of ten, but about one magnetic run in fifty ended in another state."}, "notes": ["A learned potential took the relaxation's first steps, and DFT finished it. No distortion of lower symmetry was looked for, except any that an order of spins or orbitals brings, so the crystal may be unstable against one.", "The values with spin–orbit coupling rest on a further run, with no atom moved. All the others leave it out.", "The hull is built from a list of measured and predicted phases of these elements, in the same method. Most of those were relaxed by a learned potential and then loosely by DFT, which in a few left the potential's cell as it was.", "A label such as Cd1 counts that element's sites, in the structure's order.", "The formation energy is relative to hcp Cd, trigonal Te and trigonal Se.", "Our list of phases has no other structure of this formula, so none was compared.", "Without spin–orbit coupling, a narrow gap in r²SCAN+rVV10 of a compound of Sb, Te, Hg or Tl can be too wide as well as too narrow.", "With spin–orbit coupling a gap in r²SCAN+rVV10 is usually too narrow, so it needn't be nearer the real one than the gap without."], "values": {"formation_energy_eV_per_atom": -0.58, "energy_above_hull_meV_per_atom": 7, "cohesive_energy_eV_per_atom": 2.53, "band_gap_eV": 1.05, "gap_is_direct": true, "least_direct_gap_eV": 1.05, "density_g_per_cm3": 5.74, "volume_Å3_per_atom": 32.39, "magnetic_order": "none", "formation_energy_with_spin_orbit_eV_per_atom": -0.574, "band_gap_with_spin_orbit_eV": 0.84, "least_direct_gap_with_spin_orbit_eV": 0.84, "dimensions_of_bonding": 3, "is_polar": true, "nearest_neighbours_Å": {"Cd–Se": 2.65, "Cd–Te": 2.81}, "neighbours": {"Cd1": "2 Se at 2.66 Å and 2 Te at 2.82 and 2.83 Å [CdSe₂Te₂ tetrahedron, angles 105 to 114°]", "Cd2": "1 Se at 2.65 Å and 3 Te (2 at 2.81 and 1 at 2.82 Å) [CdSeTe₃ tetrahedron, angles 106 to 113°]", "Cd3": "1 Se at 2.65 Å and 3 Te (1 at 2.81 and 2 at 2.82 Å) [CdSeTe₃ tetrahedron]", "Te1": "4 Cd (1 at 2.81, 2 at 2.82 and 1 at 2.83 Å)", "Te2": "4 Cd (2 at 2.81 and 2 at 2.82 Å)", "Se": "4 Cd (2 at 2.65 and 2 at 2.66 Å)"}, "lowest_mixture_of_other_formulas": [{"formula": "CdTe", "space_group": "F-43m", "share_of_atoms": 0.667, "formation_energy_eV_per_atom": -0.517, "structure_is_from": "the Materials Project"}, {"formula": "CdSe", "space_group": "P6_3mc", "share_of_atoms": 0.333, "formation_energy_eV_per_atom": -0.726, "structure_is_from": "the Materials Project"}], "energy_above_that_mixture_meV_per_atom": 7}, "structure": {"cell": {"a": 7.808, "b": 13.531, "c": 7.801, "beta": 109.37}, "sites": [["Cd", "4a", 0, 0.0756, 0], ["Cd", "4a", 0.0038, 0.2404, 0.5182], ["Cd", "4a", 0.0236, 0.4164, 0.0196], ["Te", "4a", 0.3831, 0.0846, 0.1373], ["Te", "4a", 0.3844, 0.2533, 0.6368], ["Se", "4a", 0.3839, 0.42, 0.138]], "relaxed_in": "r²SCAN+rVV10", "before_relaxation": {"source": "a calculated one from the Alexandria database", "space_group": "Cc", "cell": {"a": 7.927, "b": 13.738, "c": 7.922, "beta": 109.43}, "sites": [["Cd", "4a", 0, 0.0757, 0], ["Cd", "4a", 0.0036, 0.2415, 0.5163], ["Cd", "4a", 0.0233, 0.416, 0.0172], ["Te", "4a", 0.3832, 0.084, 0.1355], ["Te", "4a", 0.3841, 0.2531, 0.6352], ["Se", "4a", 0.384, 0.4192, 0.1367]]}}, "notes_on_the_results": {"notes": ["Through its 2 Te and 2 Se, Cd1 shares corners with 12 Cd (Cd–Se/Te–Cd 107 to 113°). Through their 3 Te and 1 Se, Cd2 and Cd3 each share corners with 12 Cd (Cd–Se/Te–Cd 107 to 113°).", "The relaxed crystal is itself among the listed phases, one from Alexandria.", "No moments survive from a start with parallel spins.", "The band gap is direct, at Γ."]}, "run_times": {"relaxation_and_ground_state": ["The learned potential PET-MAD, first guess at the structure, which DFT may not use (12 atoms): 11 s on 4 vCPUs (Intel Xeon).", "r²SCAN+rVV10 single point, 3 runs (12 atoms): from 14 s (3×3×3 k-mesh) to 55 s (108 k-points) on 4 vCPUs, summing to 1.8 min.", "r²SCAN+rVV10 relaxation (12 atoms, 3×3×3 k-mesh, 4 steps): 23 s on 4 vCPUs (Intel Xeon 6975P-C).", "r²SCAN+rVV10 single point with band energies, 2 runs (12 atoms, 3×3×3 k-mesh): 20 s (bands at 5 k-points) and 2.1 min (bands at 80 k-points) on 4 vCPUs (Intel Xeon).", "r²SCAN+rVV10+SOC single point with band energies (12 atoms, 3×3×3 k-mesh, bands at 10 k-points): 50 s on 4 vCPUs (AMD EPYC 9R45).", "r²SCAN+rVV10+SOC single point with band energies (12 atoms, 3×3×3 k-mesh, with a search for the band edges over many further k-points): 22 s on 16 vCPUs (AMD EPYC).", "Together these used 28 vCPU-minutes."]}}